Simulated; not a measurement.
{"formula": "Mg14NbBi", "space_group": "P-6m2", "property": "Bader charges", "method": {"name": "r²SCAN, with Bader's analysis of an all-electron density by linearised augmented plane waves (LAPW), on the structure that was relaxed by PAW", "program": "The DFT code, after a first analysis in the DFT code", "known_error": "LAPW is used since a first analysis by PAW showed a very flat density between the atoms. There a small change of the density can create, remove or multiply the electrons outside the atoms, and the DFT code warns that even a small error or strain can change an atom's charge by over 1 e. We give no figure for LAPW's own error, and these values are for one functional, one volume and one k-mesh, and for its default basis. A larger basis can still change or remove a faint maximum."}, "notes": ["Sites are numbered by element in the order of the structure's list, and are given only where an element's atoms differ by 0.05 e or more.", "A Bader charge is not an oxidation state: in a salt it's usually smaller, and in an alloy it also counts how the atoms share the space.", "Our own script averages the atoms' charges, and gives any maximum of the density on a bond between two like atoms of a non-metal or metalloid to those atoms.", "Electrons between the atoms, as in an electride, count as an atom's unless the density has a maximum there.", "The values leave out spin–orbit coupling.", "The remaining notes are on the crystal's structure and ground state.", "r²SCAN can give a metal moments that are too large, or that the real one lacks, and can choose the wrong order."], "caution": "The crystal's structure or ground state is in some doubt; see the notes after the results.", "structure": {"cell": {"a": 6.346, "c": 10.245}, "sites": [["Mg", "2g", 0, 0, 0.2481], ["Mg", "3j", 0.8325, 0.1675, 0], ["Mg", "3k", 0.8337, 0.1663, 0.5], ["Mg", "6n", 0.4968, 0.5032, 0.2419], ["Nb", "1c", "1/3", "2/3", 0], ["Bi", "1d", "1/3", "2/3", 0.5]], "relaxed_in": "r²SCAN", "starting_structure": "a calculated one from the Alexandria database"}, "values": {"mean_charges_e": {"Mg": 0.64, "Nb": -6.04, "Bi": -2.61}, "charges_of_unlike_sites_e": {"Mg1": -0.76, "Mg2": 1.01, "Mg3": 0.54, "Mg4": 0.97}, "mean_basin_volumes_Å3": {"Mg": 15.9, "Nb": 79.4, "Bi": 51.6}, "electrons_outside_the_atoms_per_formula_unit": 0.31}, "ground_state": {"method": "r²SCAN", "program": "dft", "energy_above_hull_meV_per_atom": 94, "magnetic_order": "antiferromagnetic"}, "notes_on_the_results": {"notes": ["The density has maxima away from the nuclei, whose 0.31 electrons per formula unit belong to no atom.", "Those maxima are faint: on the way to a nearby nucleus the density falls by at most 0.24%. The charges of a formula unit's atoms add up to the electrons outside the atoms, and so depend on them too.", "Without the faint maxima, the charge of one of Mg's sites would be about 0.10 e lower, by a rough estimate that shares each maximum equally among its nearest atoms.", "No other run in this record confirms LAPW's figures.", "The LAPW run was spin-polarised, and its cell of 32 atoms ended with an absolute magnetisation of 5.59 μB, for the first analysis's 5.53.", "The remaining notes are on the crystal's structure and ground state.", "Learned potentials relaxed some other structures of this formula and put them higher, and DFT didn't calculate them, so one may still be lower.", "A non-collinear magnetic order, of which none was calculated, is likely to be lower.", "In its magnetic order, a distortion shifts atoms by up to 0.02 Å, which is averaged out in the structure that is given."]}, "run_times": {"this_property": ["r²SCAN single point with Bader charges (32 atoms, 288 k-points, spin-polarised): 11 min on 16 vCPUs (Intel Xeon).", "r²SCAN all-electron LAPW single point with Bader charges (32 atoms, 288 k-points, spin-polarised): 11 min on 16 vCPUs (Intel Xeon).", "Together these used 5.7 vCPU-hours."]}}